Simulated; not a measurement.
{"series": "recombinative desorption, as the cover of the other sites changes (reaction: Cl* + H* → HCl(g); crystal: Si; face: (001)-2×1; strain: strained by +1.5% in its plane; at the two atoms of one dimer (Si–Cl and Si–H))", "what_changes": "the cover of the other sites", "about": "These values are gathered from the members' own records, and the series may have further members that aren't given here. A pair of members is compared in the methods that have both. The methods disagree on it if two put it in opposite orders, each by more than any stated margin, and it's otherwise too close to tell if one is within that margin. Signs are counted likewise. A percentage is null where the mean size is within the margin. Agreement between methods doesn't show that they're right.", "quantities": [{"quantity": "the largest rise on the whole way from the reactants to the products, any desorption included, in eV", "methods_and_checks": [{"for": ["H"], "about": "Plane-wave PAW DFT on slabs in the DFT code, with no zero-point terms. A learned potential proposed the structures, r²SCAN+rVV10 converged them, and any other method is a single point on those. This sort of step missed our check against measurements. Against 6 measured barriers to the desorption of H₂ from Si, Ge and diamond, and of HCl and HBr from Ge, with zero-point terms added and the lowest of our mechanisms for each, r²SCAN+rVV10 was off by 0.33 eV on average (15% of their mean size), and too high in 4. On the same structures the error was 0.34 eV (15%) in HSE06-D3(BJ), 0.43 eV (19%) in rev-vdW-DF2, 0.49 eV (21%) in RPBE. Of 8 differences over 0.3 eV between those cases, r²SCAN+rVV10 had the right sign in 8, and was off by 0.63 eV (39%) on average. Most of the references rest on desorption peaks with an assumed prefactor, and are uncertain by about 15%. The largest misses, on diamond, are each for one mechanism. RPBE has no dispersion term, so can put a state that dispersion binds, as it does a large adsorbed molecule, far too high. The methods' agreement is therefore also counted without it. A value “on a cluster” is a hybrid's on the slab, corrected to the named method on a cluster that is cut from it, and so isn't independent of that hybrid's."}, {"for": ["none"], "about": "Plane-wave PAW DFT on slabs in the DFT code, with no zero-point terms. A learned potential proposed the structures, r²SCAN+rVV10 converged them, and any other method is a single point on those. This sort of step missed our check against measurements. Against 6 measured barriers to the desorption of H₂ from Si, Ge and diamond, and of HCl and HBr from Ge, with zero-point terms added and the lowest of our mechanisms for each, r²SCAN+rVV10 was off by 0.33 eV on average (15% of their mean size), and too high in 4. On the same structures the error was 0.34 eV (15%) in HSE06-D3(BJ), 0.43 eV (19%) in rev-vdW-DF2, 0.49 eV (21%) in RPBE. Of 8 differences over 0.3 eV between those cases, r²SCAN+rVV10 had the right sign in 8, and was off by 0.63 eV (39%) on average. Most of the references rest on desorption peaks with an assumed prefactor, and are uncertain by about 15%. The largest misses, on diamond, are each for one mechanism. RPBE has no dispersion term, so can put a state that dispersion binds, as it does a large adsorbed molecule, far too high. The methods' agreement is therefore also counted without it."}], "members": [{"member": "H", "note": "No saddle was found. Its own record lists a doubt. In one of its states a bare dimer is flat, and the methods disagree on what that costs.", "r²SCAN+rVV10": 3.06, "CCSD(T) on a cluster": 2.95, "HSE06-D3(BJ)": 3.0, "rev-vdW-DF2": 2.81, "RPBE": 2.52, "ωB97M-V on a cluster": 3.12}, {"member": "none", "note": "No saddle was found. Its own record lists a doubt.", "r²SCAN+rVV10": 2.95, "HSE06-D3(BJ)": 2.86, "rev-vdW-DF2": 2.68, "RPBE": 2.42}], "agreement": {"margin": 0.03, "all methods but CCSD(T) on a cluster and RPBE and ωB97M-V on a cluster": {"on_each_member's_sign": {"agree": 2, "disagree": 0}, "on_each_pair's_order": {"agree": 1, "disagree": 0}}, "all methods": {"on_each_member's_sign": {"agree": 2, "disagree": 0}, "on_each_pair's_order": {"agree": 1, "disagree": 0}}, "HSE06-D3(BJ) against r²SCAN+rVV10": {"on_each_member's_sign": {"agree": 2, "disagree": 0}, "on_each_pair's_order": {"agree": 1, "disagree": 0}, "mean_difference": -0.075, "mean_absolute_difference_as_percent_of_the_mean_size": 2.5, "mean_absolute_difference_in_changes_between_members_as_percent_of_their_mean_size": 27.3}, "rev-vdW-DF2 against r²SCAN+rVV10": {"on_each_member's_sign": {"agree": 2, "disagree": 0}, "on_each_pair's_order": {"agree": 1, "disagree": 0}, "mean_difference": -0.26, "mean_absolute_difference_as_percent_of_the_mean_size": 8.7, "mean_absolute_difference_in_changes_between_members_as_percent_of_their_mean_size": 18.2}, "RPBE against r²SCAN+rVV10": {"on_each_member's_sign": {"agree": 2, "disagree": 0}, "on_each_pair's_order": {"agree": 1, "disagree": 0}, "mean_difference": -0.535, "mean_absolute_difference_as_percent_of_the_mean_size": 17.8, "mean_absolute_difference_in_changes_between_members_as_percent_of_their_mean_size": 9.1}}}, {"quantity": "the reaction energy, in eV", "methods_and_checks": [{"for": ["H"], "about": "Plane-wave PAW DFT on slabs in the DFT code, with no zero-point terms. A learned potential proposed the structures, r²SCAN+rVV10 converged them, and any other method is a single point on those. This sort of step missed our check against measurements. Against 6 measured barriers to the desorption of H₂ from Si, Ge and diamond, and of HCl and HBr from Ge, with zero-point terms added and the lowest of our mechanisms for each, r²SCAN+rVV10 was off by 0.33 eV on average (15% of their mean size), and too high in 4. On the same structures the error was 0.34 eV (15%) in HSE06-D3(BJ), 0.43 eV (19%) in rev-vdW-DF2, 0.49 eV (21%) in RPBE. Of 8 differences over 0.3 eV between those cases, r²SCAN+rVV10 had the right sign in 8, and was off by 0.63 eV (39%) on average. Most of the references rest on desorption peaks with an assumed prefactor, and are uncertain by about 15%. The largest misses, on diamond, are each for one mechanism. RPBE has no dispersion term, so can put a state that dispersion binds, as it does a large adsorbed molecule, far too high. The methods' agreement is therefore also counted without it. A value “on a cluster” is a hybrid's on the slab, corrected to the named method on a cluster that is cut from it, and so isn't independent of that hybrid's."}, {"for": ["none"], "about": "Plane-wave PAW DFT on slabs in the DFT code, with no zero-point terms. A learned potential proposed the structures, r²SCAN+rVV10 converged them, and any other method is a single point on those. This sort of step missed our check against measurements. Against 6 measured barriers to the desorption of H₂ from Si, Ge and diamond, and of HCl and HBr from Ge, with zero-point terms added and the lowest of our mechanisms for each, r²SCAN+rVV10 was off by 0.33 eV on average (15% of their mean size), and too high in 4. On the same structures the error was 0.34 eV (15%) in HSE06-D3(BJ), 0.43 eV (19%) in rev-vdW-DF2, 0.49 eV (21%) in RPBE. Of 8 differences over 0.3 eV between those cases, r²SCAN+rVV10 had the right sign in 8, and was off by 0.63 eV (39%) on average. Most of the references rest on desorption peaks with an assumed prefactor, and are uncertain by about 15%. The largest misses, on diamond, are each for one mechanism. RPBE has no dispersion term, so can put a state that dispersion binds, as it does a large adsorbed molecule, far too high. The methods' agreement is therefore also counted without it."}], "members": [{"member": "H", "note": "Its own record lists a doubt. In one of its states a bare dimer is flat, and the methods disagree on what that costs.", "r²SCAN+rVV10": 3.06, "CCSD(T) on a cluster": 2.95, "HSE06-D3(BJ)": 3.0, "rev-vdW-DF2": 2.81, "RPBE": 2.52, "ωB97M-V on a cluster": 3.12}, {"member": "none", "note": "Its own record lists a doubt.", "r²SCAN+rVV10": 2.95, "HSE06-D3(BJ)": 2.86, "rev-vdW-DF2": 2.68, "RPBE": 2.36}], "agreement": {"margin": 0.03, "all methods but CCSD(T) on a cluster and RPBE and ωB97M-V on a cluster": {"on_each_member's_sign": {"agree": 2, "disagree": 0}, "on_each_pair's_order": {"agree": 1, "disagree": 0}}, "all methods": {"on_each_member's_sign": {"agree": 2, "disagree": 0}, "on_each_pair's_order": {"agree": 1, "disagree": 0}}, "HSE06-D3(BJ) against r²SCAN+rVV10": {"on_each_member's_sign": {"agree": 2, "disagree": 0}, "on_each_pair's_order": {"agree": 1, "disagree": 0}, "mean_difference": -0.075, "mean_absolute_difference_as_percent_of_the_mean_size": 2.5, "mean_absolute_difference_in_changes_between_members_as_percent_of_their_mean_size": 27.3}, "rev-vdW-DF2 against r²SCAN+rVV10": {"on_each_member's_sign": {"agree": 2, "disagree": 0}, "on_each_pair's_order": {"agree": 1, "disagree": 0}, "mean_difference": -0.26, "mean_absolute_difference_as_percent_of_the_mean_size": 8.7, "mean_absolute_difference_in_changes_between_members_as_percent_of_their_mean_size": 18.2}, "RPBE against r²SCAN+rVV10": {"on_each_member's_sign": {"agree": 2, "disagree": 0}, "on_each_pair's_order": {"agree": 1, "disagree": 0}, "mean_difference": -0.565, "mean_absolute_difference_as_percent_of_the_mean_size": 18.8, "mean_absolute_difference_in_changes_between_members_as_percent_of_their_mean_size": 45.5}}}]}